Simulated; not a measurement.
{"film": "amorphous In–Ga–Zn oxide (In:Ga:Zn = 1:1:4)", "defect": "an oxygen vacancy", "method": "Plane-wave PAW DFT in VASP 6.6.1, with the potentials In_d, Ga_d_GW, Zn, O and H, at 450 eV, in a periodic amorphous cell of about 72 metal atoms, made self-consistent at the one k-point (¼, ¼, ¼). Each run begins with a rough one in PBEsol, which in a charged cell gives a BRMIX warning, as it starts from neutral atoms. Every run is a single point at a structure that r²SCAN relaxed in our DFT code, in a cell that a learned potential had quenched. A defect's structure is a minimum from a search about one site. It needn't be the lowest there, nor its charge the stable one. The cell has one defect for about 100 O, and a uniform background cancels any charge. Its O are matched to the perfect film's by the least movement, which also names any vacant site, and a distance from the defect is from the nearest of that site and its H. The O K edge is the absorption of X-rays by one O's 1s electron, in the dipole approximation, as the mean of three polarisations. The cell is made self-consistent, without spin, with a whole 1s electron or half of one taken from that O and from the cell, in the meta-GGA r²SCAN or LAK. With that density held, the empty levels are found at four special k-points. A line's energy is its level, plus the cost in total energy of the whole hole in the same functional, plus one constant for each method, which puts crystalline ZnO's highest peak at 537.6 eV, the median of seven published spectra, which span 1.1 eV. Lines are Gaussians, 1 eV wide at half height, and there are no vibrations or excitations of a second electron. Everything is for 528 to 548 eV. The edge is where the cross-section first reaches 0.25 Mb, the mean energy is weighted by it, and a peak is a maximum that stands out by 3% of the highest. An initial-state shift is the depth of r²SCAN's 1s level with no hole, less the mean in the perfect cell. For that, the levels of the half of the atoms that lie furthest from the defect are aligned with the perfect cell's. The O is the hydroxyl's, or at a vacancy the one within 4 Å whose level the vacancy changes most, up or down. It's compared with the O at the same site of the perfect film. A film's spectrum would be the mean over all its O. In, Ga and Zn count as bonded to O within 2.65, 2.35 and 2.5 Å, and to H within 2.45, 2.2 and 2.25, and H to O within 1.3.", "film's_making": "The film is modelled by 6 cubic, periodic and stoichiometric cells of 156 atoms, with no surface and no hydrogen of their own. A learned potential cooled each from a melt, at 10 K/ps from 1,900 to 700 K, at no pressure. 2 more of this film's cells were dropped for beginning to crystallise. r²SCAN relaxed the cells to zero pressure, though a cube keeps a shear stress of about 1 GPa, and aged them: it put a vacancy (neutral, and +2) or a proton at each O, or a hydride beside each metal atom, relaxed, undid that and relaxed again, and kept any form that was over 0.04 eV lower with no O–O or metal–metal bond. A wider search can still find lower ones. A sputtered or ALD film isn't made so, and its structure may differ.", "known_errors": "At three sites in r²SCAN with a whole hole, a 3×3×3 mesh in place of the four k-points changed the cross-section by 1% on average, and moved the edge and peaks by at most 0.1 eV, though a faint peak can come or go. No larger cell was tried, and no second code has repeated a spectrum.", "lab_check": "Six measured peaks of crystalline β-Ga₂O₃, In₂O₃ and Mg(OH)₂ were compared with our nearest ones. On the scale that we had fixed beforehand, from the highest peaks of ZnO and MgO, r²SCAN's with a whole hole were 1.0 eV off on average, or 30% of the peaks' spacing, which misses our bar of 15%. That matched different peaks of MgO, so after seeing the spectra we set the scale here on ZnO alone. On it the miss is 0.5 eV (15%) with a whole hole in either functional, which is no fresh test. Half a hole does as well on the oxides, but gives no separate first peak in the hydroxide. The heights weren't checked, and we found no measured spectrum of a film like these or of a defect.", "series": "O K edges: oxygen vacancies in amorphous In–Ga–Zn oxide (In:Ga:Zn = 1:1:4)", "cell": {"name": "cell 5, site 97", "atoms_with_no_defect": "In12 Ga12 Zn48 O84", "side_Å": 12.55, "film's_density_g/cm³": 5.7}, "charge": "0", "metals_about_the_vacant_site_in_the_perfect_film": "GaZn2", "atoms_within_4_Å_of_the_defect_or_described_below,_by_their_numbers_in_this_cell,_xyz_in_Å": "the vacant site: 0.00 0.00 0.00; Ga 17: 0.63 1.14 -0.81; Zn 41: -1.40 -0.41 -0.93; Zn 71: 1.57 -1.07 1.20; O 130: 0.39 2.78 0.19; O 152: 2.54 0.99 -0.94; O 84: 2.08 0.78 1.84; O 148: -0.75 -1.96 -2.06; O 83: 2.21 -2.16 -0.22; Zn 48: -1.47 2.63 0.90; O 74: 0.22 1.99 -2.47; O 139: -2.85 -1.48 0.02; Zn 49: 1.26 -2.25 -1.96; Zn 56: 1.07 2.45 2.03; O 113: -2.85 1.38 1.34; O 144: -2.62 0.82 -2.09; Zn 52: -1.73 0.74 3.16; O 118: -2.29 -1.16 2.63; Ga 22: 3.53 0.97 0.61; O 136: -0.66 2.34 2.83; O 127: 1.74 -1.72 2.98; Zn 54: -2.14 -2.88 1.63; Zn 58: -1.70 2.53 -2.59", "O": "atom 84", "is": "the most changed O within 4 Å", "neighbours_(and_how_many_O_each_metal_has)": "Ga at 1.92 Å (4 O), Zn at 1.96 Å (4 O), Zn at 2.03 Å (3 O), Zn at 2.15 Å (5 O)", "from_the_defect_Å": 2.89, "in_the_perfect_film": "Ga at 1.89 Å (4 O), Zn at 1.95 Å (4 O), Zn at 2.12 Å (5 O), Zn at 2.17 Å (4 O)", "moved_from_there_Å": 0.14, "initial-state_shift_in_r²SCAN_eV": 0.39, "of_which_the_change_from_the_perfect_film_eV": 0.26, "absorption_in_the_perfect_film": {"cross-section_in_Mb_at_every_0.5_eV_from_528_eV": {"r²SCAN, whole hole": "0.00 0.00 0.00 0.00 0.00 0.01 0.03 0.08 0.17 0.28 0.45 0.71 0.90 0.95 1.06 1.16 1.08 1.05 1.17 1.05 0.80 0.62 0.52 0.49 0.49 0.48 0.47 0.45 0.43 0.40 0.36 0.35 0.37 0.37 0.32 0.30 0.30 0.31 0.33 0.34 0.32", "r²SCAN, half a hole": "0.00 0.00 0.00 0.00 0.01 0.02 0.07 0.13 0.20 0.29 0.44 0.61 0.71 0.82 1.00 1.11 1.09 1.27 1.45 1.34 1.12 0.90 0.74 0.68 0.65 0.65 0.63 0.60 0.55 0.48 0.45 0.45 0.46 0.43 0.38 0.37 0.36 0.38 0.38 0.36 0.37", "LAK, whole hole": "0.00 0.00 0.00 0.00 0.00 0.01 0.04 0.10 0.19 0.30 0.48 0.68 0.79 0.90 1.08 1.15 1.04 1.04 1.12 0.97 0.75 0.59 0.50 0.47 0.47 0.46 0.45 0.43 0.42 0.39 0.35 0.34 0.36 0.35 0.30 0.28 0.29 0.31 0.33 0.33 0.32"}, "peaks_in_eV_(and_Mb)": {"r²SCAN, whole hole": "535.5 (1.16), 537.0 (1.17)", "r²SCAN, half a hole": "537.0 (1.45)", "LAK, whole hole": "535.4 (1.16), 536.9 (1.12)"}, "edge_eV": {"r²SCAN, whole hole": 532.38, "r²SCAN, half a hole": 532.31, "LAK, whole hole": 532.27}, "mean_energy_eV": {"r²SCAN, whole hole": 538.47, "r²SCAN, half a hole": 538.79, "LAK, whole hole": 538.43}}, "absorption_with_the_defect": {"cross-section_in_Mb_at_every_0.5_eV_from_528_eV": {"r²SCAN, whole hole": "0.00 0.00 0.00 0.00 0.00 0.00 0.02 0.08 0.23 0.47 0.66 0.72 0.78 0.90 1.02 1.04 0.98 0.90 1.00 0.98 0.74 0.56 0.46 0.48 0.53 0.51 0.49 0.48 0.47 0.43 0.44 0.45 0.43 0.43 0.37 0.34 0.33 0.33 0.34 0.35 0.34", "r²SCAN, half a hole": "0.00 0.00 0.00 0.00 0.00 0.02 0.06 0.15 0.31 0.51 0.61 0.65 0.72 0.84 0.98 1.06 0.99 1.07 1.31 1.26 0.99 0.73 0.64 0.68 0.65 0.62 0.62 0.62 0.57 0.55 0.56 0.54 0.55 0.49 0.44 0.41 0.39 0.39 0.40 0.39 0.39", "LAK, whole hole": "0.00 0.00 0.00 0.00 0.00 0.00 0.03 0.11 0.30 0.52 0.63 0.65 0.72 0.87 1.00 1.03 0.94 0.88 0.97 0.91 0.69 0.53 0.45 0.47 0.51 0.49 0.47 0.47 0.46 0.42 0.42 0.44 0.43 0.41 0.35 0.32 0.32 0.32 0.33 0.34 0.33"}, "peaks_in_eV_(and_Mb)": {"r²SCAN, whole hole": "535.4 (1.04), 537.2 (1.03), 540.1 (0.53)", "r²SCAN, half a hole": "535.5 (1.06), 537.1 (1.33)", "LAK, whole hole": "535.4 (1.03), 537.1 (0.98), 540.0 (0.51)"}, "edge_eV": {"r²SCAN, whole hole": 532.05, "r²SCAN, half a hole": 531.83, "LAK, whole hole": 531.89}, "mean_energy_eV": {"r²SCAN, whole hole": 538.62, "r²SCAN, half a hole": 538.85, "LAK, whole hole": 538.57}}, "change_from_the_perfect_film_eV": {"edge": {"r²SCAN, whole hole": -0.34, "r²SCAN, half a hole": -0.48, "LAK, whole hole": -0.38}, "mean energy": {"r²SCAN, whole hole": 0.15, "r²SCAN, half a hole": 0.06, "LAK, whole hole": 0.14}}, "run_times": ["r²SCAN ground state, with core levels and field gradients, in VASP, 2 runs (155 to 156 atoms): 602 to 676 s each on 16 vCPUs (AMD EPYC).", "r²SCAN single point with a core hole, and its absorption at that density, in VASP, 2 runs (155 to 156 atoms): 1,812 to 2,141 s each on 16 vCPUs (AMD EPYC, Intel Xeon).", "r²SCAN single point with half a core hole, and its absorption at that density, in VASP, 2 runs (155 to 156 atoms): 1,955 to 2,030 s each on 16 vCPUs (AMD EPYC, Intel Xeon).", "LAK single point with a core hole, and its absorption at that density, in VASP, 2 runs (155 to 156 atoms): 2,556 to 3,899 s each on 16 vCPUs (AMD EPYC).", "LAK ground state, with core levels and field gradients, in VASP, 2 runs (155 to 156 atoms): 715 to 857 s each on 16 vCPUs (AMD EPYC)."]}